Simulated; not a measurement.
{"formula": "Mg4In7Bi", "space_group": "C2/m", "property": "Bader charges", "method": {"name": "r²SCAN, with Bader's analysis of the density", "program": "our DFT code", "known_error": "In our tests on over 100 crystals, our DFT code's and VASP's mean charges of an element differed by 0.01 e in the median, and by about 0.3 e at most, in perchlorates, where our DFT code's match a calculation with all the electrons."}, "notes": ["Sites are numbered by element in the order of the structure's list, and are given only where an element's atoms differ by 0.05 e or more.", "A Bader charge is not an oxidation state: in a salt it's usually smaller, and in an alloy it also counts how the atoms share the space.", "Our own script averages the atoms' charges, and gives any maximum of the density on a bond between two like atoms of a non-metal or metalloid to those atoms.", "Electrons between the atoms, as in an electride, count as an atom's unless the density has a maximum there.", "The values leave out spin–orbit coupling."], "structure": {"cell": {"a": 10.61, "b": 4.388, "c": 14.115, "beta": 114.51}, "sites": [["Mg", "4i", 0.3487, 0, 0.0813], ["Mg", "4i", 0.3565, 0, 0.3207], ["In", "2a", 0, 0, 0], ["In", "4i", 0.0288, 0, 0.2366], ["In", "4i", 0.3042, 0, 0.8454], ["In", "4i", 0.3267, 0, 0.5979], ["Bi", "2c", 0, 0, 0.5]], "relaxed_in": "r²SCAN", "starting_structure": "a calculated one from the Alexandria database"}, "values": {"mean_charges_e": {"Mg": 1.38, "In": -0.66, "Bi": -0.93}, "charges_of_unlike_sites_e": {"In1": -0.72, "In2": -0.64, "In3": -1.08, "In4": -0.21}, "mean_basin_volumes_Å3": {"Mg": 9.1, "In": 31.9, "Bi": 39.4}}, "ground_state": {"method": "r²SCAN", "program": "our DFT code", "energy_above_hull_meV_per_atom": 80, "magnetic_order": "none"}, "run_times": {"this_property": ["Our DFT code, r²SCAN single point with Bader charges (12 atoms, 288 k-points): 18 s on 16 vCPUs (Intel Xeon)."]}}